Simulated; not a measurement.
{"material": "amorphous SiO₂/largely crystalline HfO₂ with an oxide layer of 75% Nb and 25% Sn", "family": "dipole layers between amorphous silica and largely crystalline hafnia", "design": {"dopant": "Nb", "codopant": "Sn", "share": 25}, "added_cations_1e14_per_cm2": {"Nb": 5.44, "Sn": 1.81}, "method": "Learned potentials made this structure. NEP89 quenched the two films, and PET-MAD relaxed them, and then, with every mass set to 25 u, melted the middle of the stack at 5000 K, held it at 3200 K for 4.5 ps, cooled it to 1400 K in 9 ps and then to 100 K, and relaxed it. r²SCAN at 500 eV (PAW, Γ point, dipole correction) then relaxed it for up to 12 steps, towards 0.12 eV/Å. Atoms tagged 0 stayed where the potentials put them, and those tagged 2 moved as one body. The undoped stacks' and crystalline oxides' values were calculated beforehand in the DFT code, with the same PAW files. A threshold shift is the vacuum step of a blank, which is the same stack with a layer of HfO₂, less this stack's.", "check_against_measurements": "This method missed its check: for six elements, differences between mean shifts were 0.32 V off, where 0.25 was allowed and predicting no change gives 0.44. That supports a large change's direction, and not its size. The other quantities are unchecked. No measured shift was compared for Nb. No measured shift was compared for Sn.", "limits": "There is no silicon channel, gate metal or fixed charge, and the layer was put at the interface by hand. The potentials have no explicit long-range electrostatics. PET-MAD's energies favour large dipoles more than r²SCAN's do, so it probably exaggerates differences between layers. The slab's free faces can set its gap. The melt's height is fixed by an assumed volume for each oxide, which the added thickness mostly repeats.", "note": "This is one small glass. Its step scatters from glass to glass by 0.6 to 1.2 V, depending on the layer, so only the mean of many is a prediction. A state's shares are as the DFT code divides it among the atoms, and another division would give other shares.", "zero_of_the_shifts": "The blank only adds HfO₂ to HfO₂, which should shift nothing, yet its vacuum step lies 0.26 ± 0.05 V from that of the stack with no layer, for an unknown cause. So the zero of these shifts is unsure by about that much, and those from the blank were mostly more negative than the measured ones. This layer's mean shift is negative from the blank and positive from the stack with no layer, so the calculation doesn't show which way it moves a threshold.", "threshold_shift_of_all_cells_V": {"mean": -0.261, "standard_error": 0.077, "cells": 123, "mean_from_the_stack_with_no_layer": 0.012}, "r2SCAN": {"vacuum_step_hafnia_less_silica_eV": -3.446, "slab_gap_eV": 0.571, "highest_filled_state_shares": {"Si": 0.06, "O": 0.94, "Hf": 0.0, "Nb": 0.0, "Sn": 0.0}, "lowest_empty_state_shares": {"Si": 0.0, "O": 0.33, "Hf": 0.03, "Nb": 0.63, "Sn": 0.0}, "threshold_shift_V": 2.485, "largest_force_left_eV_per_angstrom": 0.078, "dopants": {"Nb": {"effective_coordination_number": 5.0, "oxygen_bond_angstrom": 1.934, "share_of_its_oxygens_on_Si": 0.12, "share_of_its_oxygens_on_Hf": 0.69}, "Sn": {"effective_coordination_number": 4.4, "oxygen_bond_angstrom": 1.985, "share_of_its_oxygens_on_Si": 0.25, "share_of_its_oxygens_on_Hf": 0.38}}, "Si_O_Si_bridges": 45, "oxygens_on_one_Si": 6, "O_O_bonds": 0}, "structure_from_the_learned_potentials": {"cell_angstrom": [10.5, 10.5, 30.0], "elements": "Si O Si O O Si Si O Si O O O O Si O Si O O O O Si O Si O O Si Si Si O O O O Si O O Si O O O Si O O O Si O Si O O O O O O O Si Si O O O O O O O Si Si Si O Si O O Si O O Hf Hf Hf Hf Hf O O O Hf Hf O Hf Hf O O O O O O Hf O O O O O O Hf Hf O Hf O O O O O O Hf O O O Hf O Hf O Hf Hf O O O O O Hf O Hf O O O O O Hf Hf O Hf Hf O O O O O O O O O O O O Nb Sn O O O O O O O O Sn Nb O O Nb Nb O O Nb O Nb O O", "tags": "111100101001000000000101111000010101001010100010101100110001111111110011222122222111221121121212111112121112121222121121221212121221122121112122111111111111111111111111111", "positions_angstrom": [[7.031, 4.773, 9.288], [4.564, 3.369, 12.549], [2.429, 2.527, 10.332], [9.39, 10.489, 12.713], [0.617, 8.298, 5.929], [5.634, 7.336, 8.609], [5.378, 4.596, 11.855], [6.863, 6.361, 9.059], [0.065, 9.389, 12.319], [8.092, 10.269, 8.005], [0.619, 5.64, 6.064], [4.941, 8.004, 9.894], [3.835, 1.949, 5.438], [0.667, 4.243, 6.895], [4.625, 6.351, 7.783], [8.202, 0.136, 6.411], [4.425, 3.103, 7.68], [7.179, 9.641, 5.599], [0.771, 4.534, 8.493], [8.822, 2.155, 8.639], [4.677, 1.736, 8.518], [5.695, 4.402, 10.238], [8.435, 2.931, 7.272], [2.718, 9.351, 9.59], [6.905, 4.59, 12.495], [3.105, 6.743, 12.726], [3.257, 2.599, 13.122], [1.352, 7.004, 6.525], [7.817, 1.752, 6.288], [5.42, 7.312, 5.437], [9.778, 3.491, 6.572], [0.47, 9.73, 10.788], [3.579, 0.453, 6.082], [8.819, 2.662, 12.162], [2.006, 3.444, 6.462], [3.349, 8.009, 10.229], [9.753, 10.49, 5.93], [1.272, 7.04, 8.158], [3.098, 8.092, 11.83], [5.799, 8.831, 6.003], [3.893, 1.226, 13.733], [2.869, 7.014, 5.976], [2.237, 2.226, 11.954], [7.788, 0.97, 9.054], [6.238, 1.427, 8.842], [0.658, 9.84, 6.426], [8.288, 4.459, 10.271], [2.009, 0.063, 5.872], [0.336, 6.172, 10.443], [0.725, 9.852, 8.036], [8.085, 0.577, 10.569], [5.2, 9.3, 13.514], [3.978, 0.544, 7.66], [3.627, 3.347, 6.284], [0.158, 6.303, 12.013], [1.494, 1.356, 9.61], [5.976, 8.555, 7.596], [4.214, 4.76, 5.685], [7.401, 4.099, 7.795], [1.626, 6.023, 12.728], [10.117, 7.807, 12.43], [3.932, 1.966, 9.934], [8.392, 4.232, 11.875], [1.498, 5.726, 9.366], [8.397, 1.092, 12.058], [4.439, 5.87, 12.314], [1.349, 10.227, 9.493], [9.546, 5.196, 12.508], [4.566, 9.791, 5.521], [4.319, 6.324, 6.181], [2.282, 4.113, 10.181], [2.86, 6.507, 9.902], [6.954, 4.376, 23.031], [9.541, 2.623, 24.13], [4.29, 9.625, 24.122], [5.062, 2.665, 20.545], [9.543, 9.622, 24.127], [8.394, 0.876, 24.555], [5.544, 6.124, 22.546], [2.823, 6.125, 22.742], [1.707, 4.376, 23.034], [0.029, 6.07, 20.364], [9.097, 2.557, 18.818], [7.974, 0.913, 19.359], [9.54, 6.121, 24.129], [5.585, 4.378, 24.506], [6.636, 7.931, 20.937], [6.671, 4.319, 20.826], [0.334, 7.878, 24.496], [1.602, 9.416, 18.986], [1.26, 7.452, 16.454], [1.707, 7.876, 23.026], [8.188, 0.663, 17.028], [8.393, 4.376, 24.558], [5.967, 1.857, 15.383], [0.334, 4.371, 24.503], [9.404, 4.366, 20.597], [1.483, 0.913, 20.855], [5.666, 5.804, 17.201], [0.127, 2.508, 20.368], [6.5, 9.762, 15.492], [6.956, 7.871, 23.027], [3.224, 2.77, 19.414], [2.82, 2.628, 22.746], [5.436, 6.234, 15.332], [6.953, 4.23, 17.174], [9.406, 0.876, 20.796], [0.296, 2.618, 22.548], [5.441, 9.571, 20.442], [8.075, 6.122, 22.736], [1.549, 7.878, 20.932], [5.541, 2.634, 22.546], [6.957, 0.876, 23.028], [2.82, 9.626, 22.734], [0.07, 9.564, 20.408], [5.583, 0.877, 24.494], [5.463, 2.584, 17.1], [2.856, 0.695, 18.999], [8.394, 7.868, 24.555], [6.816, 6.062, 18.934], [8.069, 2.627, 22.741], [3.144, 7.879, 24.553], [9.512, 10.082, 18.688], [4.291, 2.627, 24.132], [9.546, 5.614, 18.432], [1.704, 0.875, 23.028], [6.752, 9.824, 18.82], [3.144, 0.874, 24.553], [0.561, 10.146, 16.197], [0.292, 9.627, 22.542], [5.584, 7.876, 24.499], [4.956, 8.166, 15.15], [5.544, 6.259, 20.47], [3.143, 4.379, 24.563], [4.292, 6.126, 24.132], [7.925, 4.317, 19.101], [5.543, 9.621, 22.539], [4.119, 6.41, 18.709], [1.664, 6.26, 19.009], [4.026, 9.371, 18.911], [0.299, 6.121, 22.549], [1.46, 4.28, 20.57], [0.334, 0.871, 24.502], [8.066, 9.623, 22.745], [1.742, 4.121, 17.331], [4.218, 0.801, 20.547], [0.937, 1.561, 18.46], [10.459, 2.345, 15.926], [2.904, 4.62, 19.015], [10.085, 6.6, 16.834], [6.953, 1.019, 12.832], [3.525, 9.239, 16.0], [4.325, 4.245, 17.492], [3.199, 7.349, 14.257], [4.119, 7.836, 20.829], [5.945, 7.95, 17.116], [6.68, 0.832, 20.937], [4.189, 4.627, 20.511], [1.834, 8.814, 15.135], [1.079, 3.773, 15.669], [2.428, 3.363, 14.359], [1.201, 9.584, 13.467], [10.171, 0.83, 17.186], [7.361, 9.218, 17.057], [9.61, 7.818, 20.328], [8.707, 8.004, 16.595], [2.818, 7.92, 19.439], [6.398, 2.444, 18.962], [5.632, 0.554, 14.019], [4.053, 1.303, 17.522], [10.382, 5.174, 15.456]]}, "structure_after_r2SCAN": {"cell_angstrom": [10.5, 10.5, 30.0], "elements": "Si O Si O O Si Si O Si O O O O Si O Si O O O O Si O Si O O Si Si Si O O O O Si O O Si O O O Si O O O Si O Si O O O O O O O Si Si O O O O O O O Si Si Si O Si O O Si O O Hf Hf Hf Hf Hf O O O Hf Hf O Hf Hf O O O O O O Hf O O O O O O Hf Hf O Hf O O O O O O Hf O O O Hf O Hf O Hf Hf O O O O O Hf O Hf O O O O O Hf Hf O Hf Hf O O O O O O O O O O O O Nb Sn O O O O O O O O Sn Nb O O Nb Nb O O Nb O Nb O O", "tags": "111100101001000000000101111000010101001010100010101100110001111111110011222122222111221121121212111112121112121222121121221212121221122121112122111111111111111111111111111", "positions_angstrom": [[7.066, 4.775, 9.271], [4.734, 3.178, 12.5], [2.431, 2.459, 10.367], [9.543, 10.478, 12.71], [0.617, 8.298, 5.929], [5.634, 7.336, 8.609], [5.456, 4.466, 11.816], [6.863, 6.361, 9.059], [0.167, 9.317, 12.328], [8.092, 10.269, 8.005], [0.619, 5.64, 6.064], [4.957, 7.967, 9.919], [3.835, 1.949, 5.438], [0.667, 4.243, 6.895], [4.625, 6.351, 7.783], [8.202, 0.136, 6.411], [4.425, 3.103, 7.68], [7.179, 9.641, 5.599], [0.771, 4.534, 8.493], [8.822, 2.155, 8.639], [4.677, 1.736, 8.518], [5.754, 4.326, 10.209], [8.435, 2.931, 7.272], [2.742, 9.294, 9.591], [6.965, 4.533, 12.484], [3.178, 6.608, 12.67], [3.474, 2.355, 13.062], [1.352, 7.004, 6.525], [7.817, 1.752, 6.288], [5.42, 7.312, 5.437], [9.778, 3.491, 6.572], [0.527, 9.612, 10.788], [3.579, 0.453, 6.082], [8.85, 2.611, 12.13], [2.006, 3.444, 6.462], [3.367, 7.956, 10.228], [9.753, 10.49, 5.93], [1.272, 7.04, 8.158], [3.176, 8.001, 11.848], [5.799, 8.831, 6.003], [4.101, 0.945, 13.624], [2.869, 7.014, 5.976], [2.341, 2.054, 11.995], [7.788, 0.97, 9.054], [6.238, 1.427, 8.842], [0.658, 9.84, 6.426], [8.33, 4.47, 10.257], [2.009, 0.063, 5.872], [0.328, 6.192, 10.452], [0.725, 9.852, 8.036], [8.177, 0.518, 10.535], [5.55, 8.945, 13.472], [3.978, 0.544, 7.66], [3.627, 3.347, 6.284], [0.189, 6.26, 12.027], [1.49, 1.286, 9.66], [5.976, 8.555, 7.596], [4.214, 4.76, 5.685], [7.401, 4.099, 7.795], [1.662, 5.982, 12.742], [10.162, 7.757, 12.484], [3.938, 1.929, 9.938], [8.444, 4.19, 11.846], [1.453, 5.762, 9.338], [8.518, 1.026, 12.01], [4.47, 5.695, 12.282], [1.37, 10.17, 9.488], [9.589, 5.143, 12.516], [4.566, 9.791, 5.521], [4.319, 6.324, 6.181], [2.215, 4.02, 10.284], [2.847, 6.458, 9.909], [7.55, 3.996, 22.996], [10.137, 2.243, 24.095], [4.887, 9.245, 24.087], [5.625, 2.286, 20.51], [10.14, 9.243, 24.092], [8.99, 0.496, 24.52], [6.141, 5.744, 22.512], [3.419, 5.745, 22.707], [2.303, 3.996, 22.999], [0.595, 5.694, 20.327], [9.673, 2.179, 18.766], [8.512, 0.545, 19.342], [10.136, 5.742, 24.094], [6.181, 3.999, 24.471], [7.211, 7.548, 20.905], [7.269, 3.981, 20.806], [0.931, 7.498, 24.461], [2.166, 9.048, 18.962], [1.653, 7.366, 16.493], [2.304, 7.496, 22.991], [8.594, 0.373, 17.07], [8.989, 3.996, 24.523], [6.262, 1.571, 15.253], [0.93, 3.991, 24.468], [9.978, 3.988, 20.528], [2.056, 0.525, 20.826], [6.152, 5.439, 17.122], [0.7, 2.137, 20.322], [6.816, 9.506, 15.456], [7.552, 7.491, 22.992], [3.764, 2.389, 19.427], [3.416, 2.248, 22.711], [5.624, 5.898, 15.329], [7.515, 3.895, 17.084], [9.969, 0.534, 20.781], [0.892, 2.238, 22.513], [6.0, 9.188, 20.413], [8.671, 5.742, 22.701], [2.141, 7.518, 20.908], [6.138, 2.254, 22.511], [7.554, 0.496, 22.993], [3.416, 9.246, 22.699], [0.639, 9.224, 20.364], [6.18, 0.497, 24.46], [6.112, 2.218, 17.05], [3.432, 0.332, 18.973], [8.99, 7.489, 24.52], [7.342, 5.686, 18.866], [8.666, 2.248, 22.706], [3.74, 7.5, 24.518], [10.086, 9.789, 18.659], [4.887, 2.247, 24.097], [10.074, 5.313, 18.405], [2.301, 0.496, 22.993], [7.292, 9.437, 18.802], [3.74, 0.494, 24.518], [1.015, 10.004, 16.163], [0.889, 9.247, 22.507], [6.181, 7.496, 24.464], [5.248, 7.866, 15.117], [6.119, 5.873, 20.43], [3.74, 3.999, 24.528], [4.889, 5.746, 24.097], [8.472, 3.965, 19.042], [6.139, 9.242, 22.504], [4.651, 6.016, 18.662], [2.22, 5.9, 18.987], [4.587, 8.988, 18.888], [0.896, 5.741, 22.514], [2.036, 3.923, 20.551], [0.93, 0.491, 24.467], [8.663, 9.243, 22.71], [2.294, 3.791, 17.358], [4.782, 0.42, 20.538], [1.505, 1.235, 18.444], [10.836, 2.18, 15.998], [3.463, 4.238, 18.973], [10.533, 6.415, 16.847], [7.068, 0.822, 12.763], [3.887, 9.105, 15.863], [4.91, 3.815, 17.506], [3.405, 7.155, 14.229], [4.694, 7.445, 20.786], [6.358, 7.606, 17.048], [7.239, 0.442, 20.916], [4.776, 4.248, 20.48], [2.155, 8.655, 15.038], [1.508, 3.554, 15.706], [2.772, 3.114, 14.385], [1.326, 9.469, 13.477], [10.621, 0.627, 17.202], [7.721, 8.928, 16.952], [10.209, 7.464, 20.296], [9.088, 7.723, 16.513], [3.369, 7.552, 19.414], [7.02, 2.132, 18.977], [5.819, 0.248, 13.944], [4.778, 0.921, 17.627], [10.869, 5.0, 15.489]]}, "run_times": ["melt and quench of 2 cells with the learned potential PET-MAD, 64 runs (171 atoms): 3,361 to 6,929 s each on 4 vCPUs (AMD EPYC, Intel Xeon).", "r²SCAN relaxation, 128 runs (171 atoms): 155 to 892 s each on 16 vCPUs (AMD EPYC, Intel Xeon).", "HSE06 single point, 4 runs (171 atoms): 633 to 824 s each on 16 vCPUs (AMD EPYC, Intel Xeon)."]}